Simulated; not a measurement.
{"formula": "Ba3Sn2", "space_group": "P4_32_12", "property": "point defect", "of": {"defect": "Ge on Sn's site"}, "method": {"name": "r²SCAN supercell at one k-point, searched from several starting structures in PBEsol, corrected for its size, and set against HSE06's band edges", "program": "VASP 6.6.1, with our DFT code for the band edges and the permittivity, and pydefect 0.10.1 for the correction"}, "notes": ["Charges from +2 to −2 were calculated, in a supercell of 80 atoms whose images lie 13.4 Å apart. There, at one mean-value k-point, away from Γ, VASP relaxed 15 defect structures with PBEsol, and then, with r²SCAN, the best at each charge that the defect held. A relaxation stops, often at its first step in the second functional, once it is predicted to gain under 4 meV more in the first or 8 meV in the second, and that gain is counted. One that runs out of steps may have up to 50 meV left. The size correction (after Kumagai and Oba) uses a static permittivity of 27 to 28 by axis.", "An electron that might trap itself beside it wasn't sought. Only the nearest neighbours are listed, so longer bonds may be left out."], "structure": {"cell": {"a": 6.68, "c": 18.021}, "sites": [["Ba", "4a", 0.1765, 0.1765, 0], ["Ba", "8b", 0.0834, 0.3411, 0.386], ["Sn", "8b", 0.0851, 0.1723, 0.7974]], "relaxed_in": "r²SCAN", "starting_structure": "a calculated one from the Materials Project"}, "values": {"host_band_gap_eV": 0.75, "stable_charges": [0], "transition_levels": [], "formation_energy_with_fermi_level_at_valence_band_top_eV": {"0": 0.25}, "formation_energy_with_fermi_level_in_mid_gap_eV": 0.25, "growth_for_these_energies": {"favours_the_defect": "most", "chemical_potentials_from_elements_at_0_K_eV": {"Ge": -0.84, "Sn": -1.11}, "in_equilibrium_with": ["solid Ba₂Sn from the Materials Project", "solid BaGe from the Materials Project"]}}, "ground_state": {"method": "r²SCAN", "program": "our DFT code", "energy_above_hull_meV_per_atom": 0, "magnetic_order": "none"}, "notes_on_the_results": {"notes": ["Aligned by the mean electrostatic potential, HSE06's valence-band top lies 0.14 eV below r²SCAN's, and its conduction-band bottom 0.01 eV below r²SCAN's, whose gap is 0.62 eV with the supercell's settings. These values leave out spin–orbit coupling, which narrows the ground state's gap by 0.03 eV. Unless it is said below, a deep level stays put while those edges move, so its depth changes by that edge's shift.", "The defect is neutral at every Fermi level, with no level in the gap.", "At a charge of 0, it has 1 Sn at 2.83 Å and 2 Ba at 3.45 to 3.48 Å, where Sn had 1 Sn at 2.97 Å and 2 Ba at 3.55 Å.", "The remaining notes are on the crystal's structure and ground state.", "At its size, the gap in r²SCAN is typically 20 to 40% too narrow, by our tests, and can be under half the real one."], "on_the_method": {"known_error": "This sort of defect wasn't checked systematically, but donors' levels deeper than 0.1 eV were 0.4 eV from measured ones on average, and anion vacancies' 0.6 eV; formation energies were 0.5 eV off for Schottky and Frenkel pairs, nearly all in halides, and a like calculation of neutral oxygen vacancies was 0.8 eV off."}}, "run_times": {"this_property": ["Our DFT code, r²SCAN single point (20 atoms, 16 k-points): 16 s on 4 vCPUs (Intel Xeon 6975P-C).", "Our DFT code, r²SCAN single point (20 atoms, 50 k-points): 36 s on 4 vCPUs (Intel Xeon 6975P-C).", "Our DFT code, HSE06 single point with band energies (20 atoms, 16 k-points, bands at 4 k-points): 4.9 min on 32 vCPUs (AMD EPYC).", "Our DFT code, r²SCAN single point with band energies (20 atoms, 36 k-points, bands at 4 k-points): 48 s on 4 vCPUs (Intel Xeon 6975P-C).", "Our DFT code, r²SCAN DFPT Γ-point phonons, permittivity and Born charges with their ground state (20 atoms, 50 k-points, further k-points of its own for the field's response): 5.9 min on 16 vCPUs (AMD EPYC).", "pydefect, finite-size charge corrections, 12 runs: 2 s each on 4 vCPUs (Intel Xeon), summing to 24 s.", "Its runs, timed or not, include those on the perfect crystal, and any on an element, but not those behind its hull of competing phases."]}}